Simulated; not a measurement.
{"fragment": "HCN", "formula": "CHN", "covered_by": "Al*, 13 in the cell, or 14.3 a nm²", "face": "CoAl(110)", "about": "Part of a network of reactions for the thermal atomic layer deposition of CoAl on itself. The slab was cut from the crystal at rev-vdW-DF2's lattice (a = 2.839 Å), and is 6.2 Å thick, with its lowest 50% of atoms held and Al and Co outermost. It's the face that NiAl and RhAl have lowest in rev-vdW-DF2, and its surface energy is 5% above that of CoAl's own lowest, (210), at the middle of the film's range of chemical potentials. In rev-vdW-DF2's tests of this slab with Cl, CO and an adatom, a finer k-mesh than the energies' moved an energy of adsorption by up to 0.02 eV (0.8%), a wider cell (where the site was the same) by 0.006 eV (0.3%), and more held layers by 0.04 eV (1.9%), where the percentages are of those energies' mean size. The clean slab has no moment in rev-vdW-DF2, but r²SCAN+rVV10 has a magnetic state that is 41 meV an atom lower, which isn't used.", "method": "Plane-wave PAW DFT in our DFT code. rev-vdW-DF2 made the structures and vibrations, from starts that learned potentials proposed, and r²SCAN+rVV10, optB88-vdW and RPBE are single points on those structures. optB88-vdW is close kin to rev-vdW-DF2, so their agreement shows little. RPBE has no dispersion, so it binds large fragments too weakly, to the slab and to each other. A star marks what is adsorbed. Energies are electronic, with no zero-point energy unless they say so. PET-MAD ran with D3 dispersion. The slab is Al32Co32, with its lowest 32 atoms held, in a cell of 0.91 nm² by 25 Å, with a dipole correction. Its k-mesh is 2×2 shifted for structures and 3×3 shifted for energies, which are extrapolated from a Gaussian smearing of 0.2 eV. Each energy had a search for lower electronic states. rev-vdW-DF2's also tested for a magnet, and the other methods have spin only where it found one. In a bond or a structure the slab's atoms are marked (s) and the layer's (l), and z is from the slab's highest atom under the layer alone. Atoms count as bonded within 1.22 times the sum of their covalent radii plus 0.1 Å, and hollows of different stacking aren't told apart. Wavenumbers are with the slab held still, so by the reduced mass the stretch of a bond to one of its atoms is too low, by up to about half where that atom is much the lighter. The layer is held still too, so the stretch of a heavy atom's bond to one of its light atoms can be several times too low. The layer serves as the surface. Its atoms stay near their places in the lowest arrangement found in which all touch the slab, and none of the slab's moves by over about 1.8 Å. Each energy is taken against that layer alone. Whatever the equation names is added to the whole layer. Whether such a layer would form, or last at a process's temperature, isn't tested here.", "the_layer_alone_in_rev-vdW-DF2": {"copies_by_their_bonds": {"Al to 2 Al and 2 Co": 8, "Al to 2 Al": 3, "no bond to the slab": 2}, "contacts_of_bonding_length_between_copies": {"Al–Al": 30}}, "known_errors": ["Against 9 binding energies of H, O and small molecules on Ru, Rh and Ir, derived from measurements, the mean absolute error was 0.33 eV (29% of the mean size) in rev-vdW-DF2, 0.49 (43%) in r²SCAN+rVV10, 0.33 (29%) in optB88-vdW and 0.29 (25%) in RPBE. In rev-vdW-DF2, all of them were too strong. RPBE's error is mostly that of NH₃ and two alkanes, which it binds too weakly or not at all. In rev-vdW-DF2, 7 differences between them of over 0.2 eV (0.61 on average) were 25% off, and 100% had the right sign. So rev-vdW-DF2 missed our pass mark (0.2 eV and 25%, with differences under 50% off and 85% right in sign). Trends between faces are barely tested. No measured case had a halogen, a precursor or a large ligand, or was on Mo or a compound.", "That check is of clean faces. Among spectators only two values were checked, water's binding among O on Ru and CO's barrier to burning among O on Rh (with 0.44 of a layer, against the measured 0.5), and the mean absolute error was 0.18 eV (20% of the mean size) in rev-vdW-DF2, 0.33 (37%) in r²SCAN+rVV10, 0.18 (21%) in optB88-vdW and 0.27 (30%) in RPBE. These are too few for a pass.", "A lower arrangement may exist. A fragment that is no step's reactant has seldom had such a start.", "Of 161 random states and tops on covered faces, a search twice as long from another seed found one lower by over 0.1 eV for 29 (18%), by 1.12 eV at most, and only a higher one for 25. It found one for 1 of the 2 that had none.", "In 14 random cases with no spin in the narrower cells, VASP's r²SCAN+rVV10 gave the saddles' heights over their two ends within 0.008 eV of this program's on average (1.0% of their mean size), and 0.04 eV at worst."], "search": "The learned potential PET-MAD relaxed 40 starts, and then 16 changes to the lowest. Another learned potential relaxed the lowest again, with more starts. DFT relaxed 5 of the proposed structures.", "reaction": "HCN(g) → HCN*", "its_energy_eV": {"covered": {"rev-vdW-DF2": -1.7, "r²SCAN+rVV10": -1.66, "optB88-vdW": -1.79, "RPBE": -0.99, "range": "0.80 eV, 52% of their mean size (0.13 eV without RPBE)", "signs": "agree"}, "clean": {"rev-vdW-DF2": -2.29, "r²SCAN+rVV10": -2.67, "optB88-vdW": -2.17, "RPBE": -1.47}}, "rise_from_the_clean_face_eV": {"rev-vdW-DF2": 0.59, "r²SCAN+rVV10": 1.0, "optB88-vdW": 0.38, "RPBE": 0.48, "range": "0.62 eV, 101% of their mean size (0.62 eV without RPBE)", "signs": "agree"}, "in_rev-vdW-DF2": {"bonded": "C to 2 Al; N to 3 Al", "bonded_on_the_clean_face": "C to 1 Al and 2 Co; N to 1 Al and 2 Co", "bonds_to_the_slab_Å": {"C1–Al(l)": [1.97, 2.06], "N3–Al(l)": [1.91, 1.93, 2.07]}, "own_bonds_Å": {"C1–H2": 1.1, "C1–N3": 1.44}, "bader_charge_e": -2.79, "bader_charges_e": {"C1": -0.87, "H2": 0.03, "N3": -1.94}, "work_function_eV": {"the_layer_alone": 4.09, "with_it": 4.18}, "wavenumbers_cm-1": "285 381 401 479 555 658 959 1170 2946", "structure_Å": "C1 0.00 0.00 3.87; H2 0.23 1.00 4.28; N3 1.16 -0.83 3.65; Al(l) -1.87 -0.39 3.38; Al(l) 0.36 -0.20 1.85; Al(l) 2.92 -0.34 3.04; Al(l) 1.15 -2.64 3.03"}, "run_times": ["a search for a fragment's layers with the learned potential PET-MAD (84 atoms): 1,540 s on 16 vCPUs (AMD EPYC).", "anneals by molecular dynamics, and relaxations with a learned potential, and not DFT (77 atoms): 107 s on one shared H100.", "relaxations with a learned potential, and not DFT, 2 runs (77 to 80 atoms): 1 to 16 s each on one shared H100.", "rev-vdW-DF2 relaxation of a slab in our DFT code, 10 runs (77 to 80 atoms): 40 to 186 s each on 16 vCPUs (AMD EPYC, Intel Xeon).", "rev-vdW-DF2 single point on a slab in our DFT code, with a search for lower electronic states, 4 runs (77 to 80 atoms): 25 to 655 s each on 16 vCPUs (AMD EPYC, Intel Xeon).", "a search for a fragment's poses with the learned potential PET-MAD (80 atoms): 243 s on 16 vCPUs (Intel Xeon).", "r²SCAN+rVV10 single point on a slab in our DFT code, with a search for lower electronic states, 2 runs (77 to 80 atoms): 115 to 160 s each on 16 vCPUs (AMD EPYC, Intel Xeon).", "optB88-vdW single point on a slab in our DFT code, with a search for lower electronic states, 2 runs (77 to 80 atoms): 29 to 65 s each on 16 vCPUs (AMD EPYC, Intel Xeon).", "RPBE single point on a slab in our DFT code, with a search for lower electronic states, 2 runs (77 to 80 atoms): 29 to 36 s each on 16 vCPUs (AMD EPYC, Intel Xeon).", "rev-vdW-DF2 force constants of an adsorbate by finite differences in our DFT code (80 atoms): 175 s on 16 vCPUs (AMD EPYC)."]}